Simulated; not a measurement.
{"formula": "Tl3AlCr2Se6", "space_group": "C2/m", "property": "band gap", "method": {"name": "HSE06, without phonons or spin–orbit coupling", "program": "dft", "known_error": "In our tests HSE06 left no gap in two magnets that are measured to have one of about 1 eV or more."}, "notes": ["The calculation keeps the crystal's symmetry, so it could miss a gap that needs orbitals or charges to order, or atoms to pair.", "The remaining notes are on the crystal's structure and ground state.", "r²SCAN can give a metal moments that are too large, or that the real one lacks, and can choose the wrong order."], "caution": "The crystal's structure or ground state is in some doubt; see the notes after the results.", "structure": {"cell": {"a": 6.563, "b": 11.372, "c": 7.939, "beta": 106.02}, "sites": [["Tl", "2a", 0, 0, 0], ["Tl", "4g", 0, 0.334, 0], ["Al", "2d", 0, 0.5, 0.5], ["Cr", "4h", 0, 0.1666, 0.5], ["Se", "4i", 0.2269, 0, 0.6781], ["Se", "8j", 0.226, 0.3337, 0.679]], "relaxed_in": "r²SCAN", "starting_structure": "a calculated one from the Alexandria database"}, "values": {"band_gap_eV": 0.0}, "ground_state": {"method": "r²SCAN", "program": "dft", "energy_above_hull_meV_per_atom": 36, "band_gap_eV": 0.0, "band_gap_with_spin_orbit_eV": 0.0, "magnetic_order": "ferromagnetic", "kind_of_order_is_decided_in_this_method": false}, "notes_on_the_results": {"notes": ["The valence and conduction bands overlap, by at least 0.03 eV.", "It isn't counted as a half-metal in HSE06: the minority spin has a gap of 0.33 eV, but the Fermi level lies at or beyond its lower edge.", "The remaining notes are on the crystal's structure and ground state.", "The magnetic order is undecided, since the lowest states are too close to rank with confidence.", "The ground state's bands, in r²SCAN, touch or overlap only slightly, and that functional can close a real gap.", "Spin–orbit coupling takes the ground state's density of states at the Fermi level from 0.04 to 0.07 per eV per atom."]}, "run_times": {"this_property": ["HSE06 single point with band energies, 2 runs (12 atoms, 48 k-points, bands at 7 k-points, spin-polarised): 41 to 54 s each on 16 vCPUs (AMD EPYC).", "PBEsol+U single point, 6 runs (12 atoms, 12 k-points, spin-polarised): 7 to 16 s each on 4 vCPUs, summing to 61 s.", "PBEsol+U search for the lowest filling of the orbitals (12 atoms, 12 k-points, spin-polarised, light settings): 2.1 min on 4 vCPUs (Intel Xeon).", "Together these used 38 vCPU-minutes."]}}